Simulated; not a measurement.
{"formula": "InAl3P4", "space_group": "P-43m", "property": "a dopant's or impurity's charge states, levels and formation energy", "of": {"defect": "Er on Al's site"}, "series": ["Guests on Al's site in InAl3P4 (P-43m)", "Er on Al's site in different crystals"], "results": {"r²SCAN": {"method": {"name": "r²SCAN supercell at one k-point, searched from several starting structures in PBEsol, corrected for its size, and set against HSE06's band edges, with the energies of the states that are stable or nearly so from a larger supercell of 96 atoms, with the 4f electrons of Er held in the core, as many as Er³⁺ has", "program": "VASP 6.6.1 for the supercells and the alignment of the band edges, and our DFT code for the host's permittivities, gap in HSE06 and competing phases, with our own scripts for the search, the relaxations and the size correction", "known_error": "As it's run here, against 16 measured levels of s and p elements on a site (12 in Si or Ge), this method was 0.09 eV off on average, or 7% of the gap (34% at worst), where guessing mid-gap is 31% off. That passed our mark. It gave no value for 2 more. The tests of the method as it's run here weren't blind: the calculation, and our rules for which values count, were refined after results on those cases had been seen, though nothing was fitted to them. Any level at which the 4f shell of Er gains or loses an electron is missing, and so is any charge that needs one. Formation energies were checked only for 8 interstitial 3d metals in Si, and were 0.43 eV (16%) from measured ones on average, and mostly too low.", "formation_energies": "They are VASP's, all raised by 0.09 eV, which is our DFT code's difference from it on single points at a charge of 0, each with its own elements. That is because VASP's PAW files here are lighter."}, "values": {"host_band_gap_in_HSE06_eV": 2.4, "stable_charges": [0], "transition_levels": [], "formation_energy_with_fermi_level_at_valence_band_top_eV": {"+1": 2.28, "0": 1.86, "-1": 4.63}, "formation_energy_with_fermi_level_in_mid_gap_eV": 1.86, "growth_for_these_energies": {"favours_the_defect": "most", "chemical_potentials_from_elements_at_0_K_eV": {"Er": -2.9, "Al": -0.74}, "in_equilibrium_with": ["the phases into which the crystal would decompose, in its place", "solid AlP from the Materials Project", "solid ErP from the Materials Project"]}}, "bader_charges": {"method": "Bader's partition of r²SCAN's density in our DFT code, on VASP's structures and spins, in units of e. They are usually much smaller than formal charges.", "by_the_cell's_charge": {"0": {"guest": 1.76, "atom_that_it_replaces": 2.2, "nearest_neighbours": [{"element": "P", "count": 4, "mean_charge": -1.79, "in_the_perfect_crystal": -1.89}]}}}, "second_code": {"method": "Our DFT code repeated the stable states in r²SCAN as single points on VASP's structures and spins, with its own PAW files and its own energies of the elements. It then searched each for a lower electronic state, with the spin free and the atoms held. The structures, the band edges, any change in a larger supercell and any hydrogen-like estimate are taken from the first calculation, so those aren't checked.", "formation_energy_from_the_elements_in_mid_gap": {"VASP_eV": -0.39, "dft_eV": -0.31, "difference_as_percent": 21.6}, "search_by_charge": {"0": "It found no state more than 0.05 eV lower."}}}, "HSE06": {"method": {"name": "HSE06 supercell at one k-point, with the atoms relaxed from where r²SCAN left them after a search in PBEsol, and corrected for its size, with r²SCAN's changes of energy in a larger supercell of 96 atoms, with the 4f electrons of Er held in the core, as many as Er³⁺ has", "program": "Our DFT code, after the semilocal runs in VASP 6.6.1, with our own scripts for the search, the relaxations and the size correction", "known_error": "As it's run here, against 18 measured levels of s and p elements on a site (13 in Si or Ge), this method was 0.08 eV off on average, or 9% of the gap (36% at worst), and mostly too high, where guessing mid-gap is 32% off. That passed our mark. The tests of the method as it's run here weren't blind: the calculation, and our rules for which values count, were refined after results on those cases had been seen, though nothing was fitted to them. Any level at which the 4f shell of Er gains or loses an electron is missing, and so is any charge that needs one."}, "values": {"host_band_gap_eV": 2.4, "stable_charges": [0], "transition_levels": []}, "second_code": {"method": "For a random sample, VASP repeated this study in HSE06 with its own PAW files, from the same structures of r²SCAN's, which it relaxed. It shares the host's gap, the step from the supercell's k-point to the valence-band top, the permittivity and r²SCAN's changes in a larger supercell. It tried only the spins that r²SCAN had, and made no search for a lower state."}}, "DD-RSH-CAM": {"method": {"name": "DD-RSH-CAM supercell at one k-point, with the atoms relaxed from where r²SCAN left them after a search in PBEsol, and corrected for its size, with r²SCAN's changes of energy in a larger supercell of 96 atoms, with the 4f electrons of Er held in the core, as many as Er³⁺ has", "program": "Our DFT code, after the semilocal runs in VASP 6.6.1, with our own scripts for the search, the relaxations and the size correction", "known_error": "As it's run here, against 16 measured levels of s and p elements on a site (13 in Si or Ge), this method was 0.10 eV off on average, or 10% of the gap (42% at worst), and mostly too high, where guessing mid-gap is 31% off. That passed our mark. It gave no value for 2 more. The tests of the method as it's run here weren't blind: the calculation, and our rules for which values count, were refined after results on those cases had been seen, though nothing was fitted to them. Any level at which the 4f shell of Er gains or loses an electron is missing, and so is any charge that needs one."}, "values": {"host_band_gap_eV": 2.55, "stable_charges": [0], "transition_levels": []}, "second_code": {"method": "For a random sample, VASP repeated this study in DD-RSH-CAM with its own PAW files, from the same structures of r²SCAN's, which it relaxed. It shares the host's gap, the step from the supercell's k-point to the valence-band top, the permittivity and r²SCAN's changes in a larger supercell. It tried only the spins that r²SCAN had, and made no search for a lower state."}}}, "agreement": "The functionals r²SCAN, HSE06 and DD-RSH-CAM agree that this defect stays neutral, with no donor or acceptor level. These results aren't independent: the hybrids start from r²SCAN's structures and spins, or from each other's, and try no other charge, and r²SCAN takes HSE06's band edges.", "formation_energy_from_the_elements_in_mid_gap": {"about": "The guest comes from its element at 0 K, and any atom that it replaces returns to its own, so no compound limits their chemical potentials. The Fermi level is in the middle of HSE06's gap, and each method has its own lowest charge there. The elements have r²SCAN's structures and magnetic orders in each method, but for weak moments and moves worth under 0.05 eV, and any change that r²SCAN found in a larger supercell is added in each. Unless it's noted otherwise, the r²SCAN and rev-vdW-DF2 values are VASP's, shifted by our DFT code's difference from it on single points in r²SCAN. The HSE06 value comes from the same code and supercells as its levels, with no dispersion forces. The rev-vdW-DF2 value comes from single points in VASP on r²SCAN's structures and spins, at each charge within 0.5 eV of the lowest in r²SCAN. HSE06's and rev-vdW-DF2's formation energies haven't been checked against measurements. The 4f electrons of Er are held in the core, in the metal too, which may move all these values alike by some tenths of an eV.", "r²SCAN": {"program": "VASP, shifted towards our DFT code", "charge": 0, "energy_eV": -0.31}, "HSE06": {"program": "our DFT code", "charge": 0, "energy_eV": -0.28, "by_charge_with_fermi_level_at_valence_band_top_eV": {"0": -0.28}}, "rev-vdW-DF2": {"program": "VASP, shifted towards our DFT code", "charge": 0, "energy_eV": 0.04}, "agreement": {"on_the_sign": "too near zero to tell", "spread_eV": 0.35, "spread_as_percent_of_the_mean_size": 167}}, "explaining_quantities": {"about": "These are for the first supercell, and the charges that came out stable, except those whose energy is only an estimate. Each functional relaxes from the last one's structure, and stops once it's predicted to gain under 8 meV more (16 in r²SCAN, after its first step), so distances may be a few hundredths of an Å off its own minimum, or still the last one's. One k-point can split bonds that should be equal, by as much as 6% for a soft centre in a narrow gap, and so a splitting of that size doesn't show a real distortion. A guest's move off its site may be false too. Orbitals are Kohn–Sham ones at the supercell's one k-point, which misses the band edges, and count from that functional's own valence-band top with no correction for the cell's charge, so they aren't transition levels. The nearest atoms needn't all be bonded.", "host_band_edges_on_r²SCAN's_structure_with_the_mean_potentials_aligned": {"r²SCAN": {"valence_band_top_eV": 0.0, "conduction_band_bottom_eV": 2.06}, "HSE06": {"valence_band_top_eV": -0.28, "conduction_band_bottom_eV": 2.12}}, "host_static_permittivity_in_r²SCAN_principal_values": [10.2, 10.2, 10.2], "r²SCAN": {"moments_and_shares": "within VASP's atomic spheres", "nearest_atoms_of_the_replaced_atom_Å": {"P": [2.38, 2.38, 2.38, 2.38]}, "by_charge": {"0": {"no_atom_moved_in_this_functional": true, "nearest_atoms_Å": {"P": [2.62, 2.63, 2.63, 2.63]}, "guest_off_its_site_Å": 0.03, "largest_move_of_a_host_atom_Å": 0.26, "the_cell's_moment_μB": 0, "highest_filled_orbital": {"eV": -0.37, "percent_on_the_guest": 14}, "lowest_empty_orbital": {"eV": 2.35, "percent_on_the_guest": 25}}}}, "HSE06": {"moments_and_shares": "Hirshfeld's and Voronoi's, in our DFT code", "nearest_atoms_of_the_replaced_atom_Å": {"P": [2.38, 2.38, 2.38, 2.38]}, "by_charge": {"0": {"nearest_atoms_Å": {"P": [2.65, 2.66, 2.66, 2.66]}, "guest_off_its_site_Å": 0.02, "largest_move_of_a_host_atom_Å": 0.28, "the_cell's_moment_μB": 0, "highest_filled_orbital": {"eV": -0.42, "percent_on_the_guest": 4}, "lowest_empty_orbital": {"eV": 2.73, "percent_on_the_guest": 7}}}}, "DD-RSH-CAM": {"moments_and_shares": "Hirshfeld's and Voronoi's, in our DFT code", "nearest_atoms_of_the_replaced_atom_Å": {"P": [2.38, 2.38, 2.38, 2.38]}, "by_charge": {"0": {"nearest_atoms_Å": {"P": [2.67, 2.67, 2.67, 2.67]}, "guest_off_its_site_Å": 0.03, "largest_move_of_a_host_atom_Å": 0.3, "the_cell's_moment_μB": 0, "highest_filled_orbital": {"eV": -0.41, "percent_on_the_guest": 4}, "lowest_empty_orbital": {"eV": 2.89, "percent_on_the_guest": 7}}}}}, "structure": {"host": {"relaxed_in": "r²SCAN", "relaxed_by": "our DFT code", "cell": {"a": 5.579}, "sites": [["In", "1a", 0, 0, 0], ["Al", "3c", 0, 0.5, 0.5], ["P", "4e", 0.261, 0.261, 0.261]], "starting_structure": "an ordered model of a disordered alloy, made by putting other elements into a structure from the Materials Project or the Crystallography Open Database and relaxing it with the learned potential PET-OMat"}, "defect_in_r²SCAN": {"supercell_vectors_Å": [[-5.579, -5.579, 5.579], [-5.579, 5.579, 5.579], [-5.579, 0.0, -11.159]], "the_16_nearest_atoms_from_the_guest_by_charge_Å": {"0": [["P", 1.65, 1.44, 1.45], ["P", -1.63, 1.44, -1.47], ["P", -1.61, -1.5, 1.44], ["P", 1.61, -1.49, -1.45], ["In", 0.01, 2.8, 2.8], ["In", 0.0, 2.8, -2.82], ["In", 0.02, -2.85, 2.8], ["Al", -2.84, -0.04, 2.81], ["In", -0.01, -2.85, -2.82], ["Al", -2.85, 2.82, -0.02], ["Al", 2.85, -0.04, -2.82], ["Al", 2.87, 2.82, 0.0], ["Al", 2.86, -0.03, 2.83], ["Al", -2.85, -0.03, -2.85], ["Al", -2.85, -2.88, 0.0], ["Al", 2.86, -2.87, -0.02]]}}}, "notes": {"on all the methods": ["Charges from +4 to −2 were calculated, in a supercell of 48 atoms whose images lie 9.7 Å apart. There, at one mean-value k-point, away from Γ, VASP relaxed 49 defect structures with PBEsol, and then, with r²SCAN, the best at each charge that the defect held. A relaxation stops, often at its first step in the second functional, once it is predicted to gain under 4 meV more in the first or 8 meV in the second (16 after its first step), and that gain is counted. One that runs out of steps may have up to 50 meV left. The size correction (after Kumagai and Oba) uses a static permittivity of 10.2. Of the structures in PBEsol, 20 began from random distortions, at charges of +1, 0 and −1, and ten of these came to no usable end. Where PBEsol left other forms near the best there, the lowest few were relaxed in r²SCAN too. Last, two in PBEsol began from the best structure of a nearby charge. That stage found no clearly lower state that is counted.", "The 4f electrons of Er are held in the core, so any band edge, level or trapping that they would bring is left out.", "An electron that might trap itself beside it wasn't sought.", "Only the nearest neighbours are listed, so longer bonds may be left out.", "Every value leaves out spin–orbit coupling, which in r²SCAN narrows the host's gap by 0.04 eV (2%).", "The host was relaxed with its symmetry kept. On a coarser k-mesh that both codes took, VASP's gap with the supercell's PAW files differs from our DFT code's in HSE06 by +0.001 eV (+0.1%), and in DD-RSH-CAM by +0.004 eV (+0.1%).", "DD-RSH-CAM's share of exact exchange comes from the electronic permittivity in r²SCAN, and wasn't made self-consistent. Fitted to the screening in the random-phase approximation on r²SCAN's bands, its inverse range is 1.23 Å⁻¹.", "The search can still miss a lower structure. In 91 settled defects of a random sample, twelve further random starting structures at each charge that they held lowered the least energy at some Fermi level by over 0.1 eV in 11, in r²SCAN's first supercell. The median of those falls was 0.4 eV (17% of the gap), and the largest 1.9 eV. Counting unstable charges too, 27 of 424 states fell by over 0.1 eV. This record's values include no such further random structures.", "To scale any error here, 0.1 eV is 4.2% of this crystal's gap in HSE06. The tests and other runs of ours that the methods' notes cite mostly used earlier builds of the programs."], "on r²SCAN": ["Aligned by the mean electrostatic potential, HSE06's valence-band top lies 0.28 eV below r²SCAN's, and its conduction-band bottom 0.06 eV above r²SCAN's, whose gap is 2.06 eV with the supercell's settings. Unless it is said below, a deep level stays put while those edges move, so its depth changes by that edge's shift.", "With r²SCAN, VASP also relaxed the states that are stable or nearly so in a larger supercell, of 96 atoms whose images lie 13.7 Å apart, and corrected them likewise. That changed their energies by +0.03 eV at 0. The results include those changes, while the structures are the first cell's. Any other charge takes the change of the nearest one that was repeated. Counting from the valence-band top, the first cell alone gave no level in the gap.", "The defect is neutral at every Fermi level, with no level in the gap. No positive state was found to be stable in the gap (though the crossing (+1/0) lies only 0.43 eV inside the valence band). No negative state was found to be stable in the gap (though the crossing (0/−1) lies only 0.38 eV inside the conduction band).", "At a charge of 0, it has 4 P at 2.63 Å, where Al had 4 P at 2.38 Å.", "These energies put the crystal 12 meV per atom above its competing phases of other formulas, which is within the functional's error, so it is taken as level with them, which narrows the chemical potentials' range or fixes them.", "With the Fermi level at the valence-band top, the formation energy is 4.49 eV at a charge of +4, 3.93 eV at +3, 3.39 eV at +2 and 7.68 eV at −2. By these runs those charges are never stable, and in a larger cell the defect may not keep them.", "At a charge of +1 and −1, where it isn't stable, the last carriers may be the band's own, which only so small a cell holds near the defect. HSE06 often makes so wide a gap too narrow, by a few tenths of an eV or, in the widest, by over 2 eV, so levels may lie further from one edge or both than is given, and one just inside the true gap may be missed. The edges' error also passes into the formation energies of charged states, and of those with a shallow or localised carrier.", "The chemical potentials rest on energies at 0 K in r²SCAN, by our DFT code, of the elements, the host and any competing phases, each relaxed within its symmetry and searched for lower magnetic states in small cells. Those phases were picked from lists of known and predicted crystals by earlier calculations and learned potentials' estimates, so one may have been missed. Unmeasured cells that seem to be only the host with a little of the guest weren't counted.", "The formation energy depends only on the difference between the two chemical potentials, and other pairs may give the same.", "In our DFT code's runs too the 4f electrons of Er were held in the core, which can put a potential that is counted from the metal some tenths of an eV off."], "on HSE06": ["Our DFT code then relaxed the perfect cell and seven of the defect's structures in HSE06, on the same lattice. The perfect cell's atoms moved by up to 0.01 Å, which gained 0.00 eV, and the defect's structures were given the same moves beforehand. The valence-band top and the gap of 2.40 eV are HSE06's by our DFT code for the crystal's own cell, whose atoms were relaxed likewise, but on a k-mesh and with its symmetry kept. That hardly changed the gap.", "At each structure's end our DFT code searched for a lower electronic state, with the net spin free. The atoms were held in that search, so it can miss a state that is lower only once they have moved. For the states that count it found none more than 0.03 eV lower.", "With r²SCAN, VASP also relaxed the states that are stable or nearly so in a larger supercell, of 96 atoms whose images lie 13.7 Å apart, and corrected them likewise. That changed their energies by +0.03 eV at 0. HSE06 wasn't run in that cell, and its energies at those charges are given the same changes. Any other charge takes the change of the nearest one that was repeated.", "The defect is neutral at every Fermi level, with no level found in the gap. No positive state was found to be stable in the gap (though the crossing (+1/0) lies only 0.32 eV inside the valence band). No negative state was found to be stable in the gap (though the crossing (0/−1) lies only 0.31 eV inside the conduction band).", "Counting from the valence-band top, the study from r²SCAN's energies, in the same gap, has no level in the gap.", "At a charge of 0, it has 4 P at 2.66 Å, where Al had 4 P at 2.38 Å.", "The defect's own relaxation in HSE06 gained 0.02 eV at +4, 0.04 eV at +3, 0.04 eV at +2, 0.02 eV at +1, 0.01 eV at 0, 0.01 eV at −1 and 0.01 eV at −2.", "HSE06 often makes so wide a gap too narrow, by a few tenths of an eV or, in the widest, by over 2 eV, so levels may lie further from one edge or both than is given, and one just inside the true gap may be missed."], "on DD-RSH-CAM": ["Our DFT code then relaxed the perfect cell and seven of the defect's structures in DD-RSH-CAM, on the same lattice. The perfect cell's atoms hardly moved. The valence-band top and the gap of 2.55 eV are DD-RSH-CAM's by our DFT code for the crystal's own cell, whose atoms were relaxed likewise, but on a k-mesh and with its symmetry kept. That hardly changed the gap. DD-RSH-CAM's share of exact exchange falls from 100% at short range to 13% at long range, which is the inverse of the crystal's electronic permittivity, and is half way between at 0.4 Å.", "At each structure's end our DFT code searched for a lower electronic state, with the net spin free. The atoms were held in that search, so it can miss a state that is lower only once they have moved. For the states that count it found none more than 0.03 eV lower.", "With r²SCAN, VASP also relaxed the states that are stable or nearly so in a larger supercell, of 96 atoms whose images lie 13.7 Å apart, and corrected them likewise. That changed their energies by +0.03 eV at 0. DD-RSH-CAM wasn't run in that cell, and its energies at those charges are given the same changes. Any other charge takes the change of the nearest one that was repeated.", "The defect is neutral at every Fermi level, with no level found in the gap. No positive state was found to be stable in the gap (though the crossing (+1/0) lies only 0.20 eV inside the valence band). No negative state was found to be stable in the gap (though the crossing (0/−1) lies only 0.21 eV inside the conduction band).", "Counting from the valence-band top, the study from r²SCAN's energies, in HSE06's gap of 2.4 eV, has no level in the gap.", "At a charge of 0, it has 4 P at 2.67 Å, where Al had 4 P at 2.38 Å.", "The defect's own relaxation in DD-RSH-CAM gained 0.02 eV at +4, 0.04 eV at +3, 0.03 eV at +2, 0.02 eV at +1, 0.01 eV at 0, 0.01 eV at −1 and 0.01 eV at −2."]}, "run_times": ["HSE06 single point, with a search for lower states, in our DFT code (48 atoms): 98 s on 8 vCPUs (AMD EPYC).", "HSE06 relaxation, with a search for lower states, in our DFT code, 8 runs (48 atoms): 95 to 599 s each on 8 vCPUs (AMD EPYC, Intel Xeon).", "HSE06 band edges of the host in our DFT code, 2 runs (8 atoms): 6 s each on 16 vCPUs (AMD EPYC).", "HSE06 relaxation of the host's own cell in our DFT code (8 atoms): 13 s on 8 vCPUs (AMD EPYC).", "DD-RSH-CAM single point, with a search for lower states, in our DFT code (48 atoms): 145 s on 8 vCPUs (AMD EPYC).", "DD-RSH-CAM relaxation, with a search for lower states, in our DFT code, 8 runs (48 atoms): 62 to 736 s each on 8 vCPUs (AMD EPYC, Intel Xeon).", "DD-RSH-CAM band edges of the host in our DFT code, 2 runs (8 atoms): 11 to 24 s each on 16 vCPUs (Intel Xeon).", "DD-RSH-CAM relaxation of the host's own cell in our DFT code (8 atoms): 36 s on 8 vCPUs (Intel Xeon).", "HSE06 single point of a reference in our DFT code, 2 runs (1 to 2 atoms): 11 to 21 s each on 8 vCPUs (AMD EPYC).", "r²SCAN single point, with a search for lower states, in our DFT code, 2 runs (48 atoms): 33 to 57 s each on 8 vCPUs (Intel Xeon).", "r²SCAN single point of a reference in our DFT code, 2 runs (1 to 2 atoms): 3 to 5 s each on 8 vCPUs (AMD EPYC)."]}